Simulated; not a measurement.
{"formula": "(NH4)2Zn5(HPO3)6·4H2O", "space_group": "P-1", "property": "spin–orbit splittings at the band edges", "method": {"name": "r²SCAN with spin–orbit coupling", "program": "dft", "known_error": "In our tests on 11 semiconductors with no atom heavier than tellurium, r²SCAN's split-off energies were typically 5% under the measured ones (in Carrier and Wei, arXiv:cond-mat/0403409), while its gaps are usually too narrow, and its spin splittings have had only one test against measurement (Sakano et al., arXiv:1205.3005)."}, "notes": ["The bands, and so the gap, were made self-consistent with spin–orbit coupling, with no atom moved.", "The crystal has an inversion, which with time reversal keeps every level twofold, so no band's spins are split.", "Coordinates of k are in the reciprocal axes of the conventional cell.", "The remaining notes are on the crystal's structure and ground state.", "The gap in r²SCAN+rVV10 is typically 20 to 30% too narrow, by our tests."], "values": {"r²SCAN_gap_without_the_coupling_eV": 5.91, "r²SCAN_gap_with_the_coupling_eV": 5.91, "valence_top_at": "near k = (−0.13, 0.42, 0.46)", "conduction_bottom_at": "near k = (−0.41, 0.02, 0.03)", "valence_spin_splitting_meV": 0, "valence_spin_splitting_coefficient_α_eV_Å": 0, "conduction_spin_splitting_meV": 0, "conduction_spin_splitting_coefficient_α_eV_Å": 0}, "structure": {"cell": {"a": 7.159, "b": 9.654, "c": 10.064, "alpha": 63.96, "beta": 85.22, "gamma": 70.63}, "sites": [["N", "2i", 0.2607, 0.9716, 0.6485], ["H", "2i", 0.061, 0.2356, 0.7685], ["H", "2i", 0.1878, 0.7318, -0.0342], ["H", "2i", 0.1599, 0.9587, 0.728], ["H", "2i", 0.2451, 0.6982, 0.1238], ["H", "2i", 0.2235, 0.0943, 0.5762], ["H", "2i", 0.1997, 0.2085, 0.8915], ["H", "2i", 0.2512, 0.9096, 0.589], ["H", "2i", 0.4327, 0.8255, 0.2678], ["H", "2i", 0.4029, 0.9337, 0.6937], ["H", "2i", 0.4508, 0.477, 0.9084], ["H", "2i", 0.4457, 0.3396, 0.4384], ["Zn", "1a", 0, 0, 0], ["Zn", "2i", 0.1536, 0.6392, 0.5224], ["Zn", "2i", 0.1607, 0.2922, 0.1615], ["P", "2i", 0.2683, 0.9349, 0.2968], ["P", "2i", 0.256, 0.4163, 0.3651], ["P", "2i", 0.2733, 0.4901, 0.8487], ["O", "2i", 0.0993, 1.0014, 0.1808], ["O", "2i", 0.1264, 0.656, 0.8319], ["O", "2i", 0.1325, 0.3109, 0.462], ["O", "2i", 0.1811, 0.591, 0.3517], ["O", "2i", 0.1588, 0.1484, 0.8479], ["O", "2i", 0.2111, 0.8417, 0.4541], ["O", "2i", 0.2272, 0.7803, 0.0215], ["O", "2i", 0.209, 0.3453, 0.9554], ["O", "2i", 0.2717, 0.4241, 0.2105], ["O", "2i", 0.3137, 0.482, 0.7005], ["O", "2i", 0.3336, 0.0732, 0.292]], "relaxed_in": "r²SCAN+rVV10", "starting_structure": "a measured one from the Crystallography Open Database"}, "ground_state": {"method": "r²SCAN+rVV10", "program": "dft", "energy_above_hull_meV_per_atom": 14, "magnetic_order": "none"}, "notes_on_the_results": {"notes": ["Without the coupling, neither edge is a threefold level that lies clear of the other bands, so no split-off energy is given."]}, "run_times": {"this_property": ["r²SCAN single point, 2 runs (57 atoms): 11 s (24 k-points) and 22 s (80 k-points) on 16 vCPUs (AMD EPYC).", "r²SCAN single point with band energies, 2 runs (57 atoms, 24 k-points): 19 s (bands at 29 k-points) and 44 s (bands at 93 k-points) on 16 vCPUs (AMD EPYC).", "r²SCAN+SOC single point with band energies (57 atoms, 24 k-points, with a search for the band edges over many further k-points): 41 s on 16 vCPUs (AMD EPYC).", "Together these used 37 vCPU-minutes."]}}